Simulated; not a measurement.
{"formula": "MgRuIrSb", "space_group": "F-43m", "property": "Mössbauer parameters", "of": {"nucleus": "193Ir"}, "method": {"name": "r²SCAN", "program": "dft", "known_error": "In our tests its isomer shifts missed 7 measured ones by 0.12 mm/s on average, of a range of 2.5, but none was in an alloy."}, "notes": ["The parameters are for atoms at rest. They are calculated with harder PAW data than usual. Velocities are for the γ ray of 73 keV.", "The isomer shift is against Ir metal, from the density at the nucleus by a straight line that is fitted to the measured shifts of 7 sites. So few sites make the known error itself unsure, and five of them are complex ions, which we calculated in salts of our own choice.", "The values leave out spin–orbit coupling."], "values": {"sites": {"Ir": {"isomer_shift_mm_per_s": -1.06, "quadrupole_splitting_mm_per_s": 0}}}, "structure": {"cell": {"a": 6.285}, "sites": [["Mg", "4a", 0, 0, 0], ["Ru", "4c", 0.25, 0.25, 0.25], ["Ir", "4d", 0.75, 0.75, 0.75], ["Sb", "4b", 0.5, 0.5, 0.5]], "relaxed_in": "r²SCAN", "starting_structure": "a calculated one from the Alexandria database"}, "ground_state": {"method": "r²SCAN", "program": "dft", "energy_above_hull_meV_per_atom": 86, "magnetic_order": "none"}, "notes_on_the_results": {"notes": ["By Löwdin's projections, Ir's d orbitals hold 8.42 electrons. These counts move charge from anions to cations, so they compare only between sites with like neighbours, and to about 0.03 electron."]}, "run_times": {"this_property": ["r²SCAN single point with electric field gradients, 2 runs (4 atoms, 800 eV cutoff): 43 s (19×19×19 k-mesh) and 80 s (25×25×25 k-mesh) on 4 vCPUs (AMD EPYC).", "r²SCAN single point (4 atoms, 15×15×15 k-mesh): 13 s on 4 vCPUs (AMD EPYC).", "Together these used 9.1 vCPU-minutes."]}}